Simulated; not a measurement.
{"formula": "ScAl3C3", "space_group": "P6_3/mmc", "property": "band gap under pressure", "method": {"name": "r²SCAN, from cells of slightly less and more volume with the shape and atoms relaxed, at 0 K", "program": "dft", "known_error": "In our tests of r²SCAN on nine mostly stiff crystals without moments, the gap's dE/d ln V was on average 1.0 eV from the measured one and its dE/dP 7 meV per GPa, though a soft crystal's error per GPa can be many times that."}, "notes": ["The remaining notes are on the crystal's structure and ground state.", "In an intermetallic compound, boride, carbide or silicide of a transition metal, the gap in r²SCAN can be too wide as well as too narrow."], "caution": "Some of these results are doubtful; see the notes after them.", "structure": {"cell": {"a": 3.346, "c": 16.722}, "sites": [["Sc", "2a", 0, 0, 0], ["Al", "2c", "1/3", "2/3", 0.25], ["Al", "4f", "1/3", "2/3", 0.6295], ["C", "2d", "1/3", "2/3", 0.75], ["C", "4f", "1/3", "2/3", 0.0869]], "relaxed_in": "r²SCAN", "starting_structure": "a calculated one from the Materials Project"}, "values": {"gap_slope_with_pressure_meV_per_GPa": -6.3, "gap_slope_with_log_volume_eV": 1.11, "least_direct_gap_slope_with_log_volume_eV": 0.19, "hydrostatic_bulk_modulus_GPa": 176}, "ground_state": {"method": "r²SCAN", "program": "dft", "energy_above_hull_meV_per_atom": 0, "band_gap_eV": 0.29, "magnetic_order": "none"}, "notes_on_the_results": {"notes": ["With 1% less and more volume (steps of 0.01 in ln V), and the shape and atoms relaxed, the pressure changes by +1.80 and −1.73 GPa, which is a bulk modulus of 176 GPa. Each 1% of volume changes a by 0.30% and c by 0.41%.", "The r²SCAN gap changes by −11 meV when squeezed and by +11 meV when stretched, so dE/d ln V is 1.11 eV and dE/dP is −6.3 meV per GPa.", "The least direct gap changes by −2 meV when squeezed and by +2 meV when stretched, so its dE/d ln V is 0.19 eV and its dE/dP is −1.1 meV per GPa.", "A slope of under 1 eV in the volume is within the method's error, so even its sign is unsure.", "The remaining notes are on the crystal's structure and ground state.", "The crystal's relaxation began in space group P6_3mc with 14 atoms in the primitive cell, and ended within 0.03 Å of the higher symmetry of space group P6_3/mmc."]}, "run_times": {"this_property": ["r²SCAN relaxation in a fixed cell, 5 runs (14 atoms, 363 k-points): from 6 s (1 step) to 12 s (4 steps) on 16 vCPUs (AMD EPYC), summing to 43 s.", "r²SCAN single point with band energies, 2 runs (14 atoms, 162 k-points, bands at 97 k-points): 8 to 9 s each on 16 vCPUs (AMD EPYC).", "Together these used 16 vCPU-minutes."]}}